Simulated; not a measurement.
{"formula": "MgZrInAl", "space_group": "Pmmm", "property": "orbital make-up of the electronic states", "method": {"name": "r²SCAN, with Löwdin's projections of the states", "program": "our DFT code", "known_error": "In our tests on 61 crystals, our DFT code and VASP agreed within 0.05 eV on a centre and 1 point on a share nine times in ten, but another choice of orbitals often changes a share by 10 to 60% of itself, and typically moves a centre by 0.1 eV, or by 0.3 for an early metal's d and 0.7 for a metal's p."}, "notes": ["Our DFT code projects the states on free atoms' orbitals, made orthogonal by Löwdin's method, and our own script averages over energy, so counts and shares are approximate.", "A shell's centre is the mean energy of the middle 80% of its filled states, over all its element's atoms, and its marks are the means around their 10% and 90% points. Its count includes its share of the bonds, so a formally empty shell has one too.", "Energies are from the Fermi level, and states are counted down to −17 eV. A shell may have gaps between its marks, so its centre is a mean and needn't be a level. Weight in a distant band can pull a mark far out, and the centre too.", "Densities of states are of both spins, and are converged to about 5%, except beside narrow peaks and in dips. Those at the Fermi level are averaged over about 0.1 eV, so beside a steep edge they take in its tail.", "The rest of the states lies in shells that aren't named, such as most elements' outer s, or in no orbital, as between the atoms. Most metals' empty p shells aren't projected on, so their neighbours' counts and shares take in part of that weight.", "These states are calculated without spin–orbit coupling, which would split In 5p."], "structure": {"cell": {"a": 4.223, "b": 4.272, "c": 4.398}, "sites": [["Mg", "1a", 0, 0, 0], ["Zr", "1g", 0, 0.5, 0.5], ["In", "1f", 0.5, 0.5, 0], ["Al", "1d", 0.5, 0, 0.5]], "relaxed_in": "r²SCAN", "starting_structure": "a calculated one from the Alexandria database"}, "values": {"filled_shells": {"Zr 4d": {"electrons_per_atom": 3.5, "centre_eV": -1.98, "lower_mark_eV": -4.9, "upper_mark_eV": -0.4}, "In 5s": {"electrons_per_atom": 1.2, "centre_eV": -6.44, "lower_mark_eV": -8.6, "upper_mark_eV": -3.2}, "In 5p": {"electrons_per_atom": 2.5, "centre_eV": -3.22, "lower_mark_eV": -6.6, "upper_mark_eV": -1.2}, "Al 3p": {"electrons_per_atom": 2.4, "centre_eV": -3.08, "lower_mark_eV": -7.0, "upper_mark_eV": -1.2}}, "states_at_the_fermi_level_per_eV_per_atom": 0.28, "mean_states_per_eV_per_atom_in_ranges_from_the_fermi_level": {"−1.5 to 0 eV": 0.39, "−0.3 to 0 eV": 0.31, "0 to 0.3 eV": 0.24, "0 to 1.5 eV": 0.5}, "shares_at_the_fermi_level_percent": {"Zr 4d": 64, "In 5p": 13, "Al 3p": 11, "In 5s": 1, "the rest": 11}, "states_at_the_fermi_level_per_eV_per_atom_of_its_element": {"Zr 4d": 0.72, "In 5s": 0.01, "In 5p": 0.14, "Al 3p": 0.12}}, "ground_state": {"method": "r²SCAN", "program": "our DFT code", "energy_above_hull_meV_per_atom": 48, "magnetic_order": "none"}, "notes_on_the_results": {"notes": ["Within 1.5 eV of the Fermi level the density of states, per eV and atom and averaged over about 0.1 eV, is highest (0.77) at the lower end of that range. Within 1.5 eV of the Fermi level it is lowest (0.24) at +0.20 eV."]}, "run_times": {"this_property": ["Our DFT code, r²SCAN single point with density of states (4 atoms, 576 k-points, 3,600-point k-mesh for the density of states): 26 s on 4 vCPUs (AMD EPYC)."]}}